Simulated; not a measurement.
{"formula": "Ca2CuAu3Zn4", "space_group": "P-4m2", "property": "electric field gradients and quadrupole couplings", "method": {"name": "r²SCAN", "program": "dft", "known_error": "These runs use's own PAW data, which differ from the ground state's."}, "notes": ["The gradients are for atoms at rest. Vzz is the tensor's principal value of largest size. A coupling is the size of eQVzz/h, for the isotope's tabulated quadrupole moment Q (Stone, IAEA, INDC(NDS)-0833, 2021). A site's number counts its element's sites in the structure's order.", "Spin–orbit coupling is left out, which can move the gradients at and beside Au. In our tests it moved some heavy elements' by next to nothing, and Bi's in Bi₂Se₃ by over half.", "At Ca, Cu, Zn1, Zn2 and Zn3, a coarser mesh of k-points may change the gradient by up to a quarter, or by 0.04 × 10²¹ V/m² where it is small."], "caution": "Some of these results are doubtful; see the notes after them.", "values": {"sites": {"Ca": {"Vzz_1e21_V_per_m2": 1.51, "asymmetry": 0.08, "isotope": "43Ca", "quadrupole_coupling_size_MHz": 1.49, "highest_NQR_line_MHz": 0.318}, "Cu": {"Vzz_1e21_V_per_m2": 1.51, "asymmetry": 0.0, "isotope": "63Cu", "quadrupole_coupling_size_MHz": 8.02, "highest_NQR_line_MHz": 4.01}, "Au1": {"Vzz_1e21_V_per_m2": 0.85, "asymmetry": 0.0, "Vzz_axis": "along c", "isotope": "197Au", "quadrupole_coupling_size_MHz": 11.3, "highest_NQR_line_MHz": 5.65}, "Au2": {"Vzz_1e21_V_per_m2": -15.1, "asymmetry": 0.04, "Vzz_axis": "along c (towards a neighbouring Zn)", "isotope": "197Au", "quadrupole_coupling_size_MHz": 200, "highest_NQR_line_MHz": 100.0}, "Zn1": {"Vzz_1e21_V_per_m2": -1.58, "asymmetry": 0.0, "isotope": "67Zn", "quadrupole_coupling_size_MHz": 4.66, "highest_NQR_line_MHz": 1.4}, "Zn2": {"Vzz_1e21_V_per_m2": -1.44, "asymmetry": 0.0, "isotope": "67Zn", "quadrupole_coupling_size_MHz": 4.25, "highest_NQR_line_MHz": 1.27}, "Zn3": {"Vzz_1e21_V_per_m2": -4.13, "asymmetry": 0.78, "isotope": "67Zn", "quadrupole_coupling_size_MHz": 12.2, "highest_NQR_line_MHz": 3.35}}}, "structure": {"cell": {"a": 4.116, "c": 11.321}, "sites": [["Ca", "2g", 0, 0.5, 0.2466], ["Cu", "1a", 0, 0, 0], ["Au", "1b", 0.5, 0.5, 0], ["Au", "2g", 0, 0.5, 0.6445], ["Zn", "1c", 0.5, 0.5, 0.5], ["Zn", "1d", 0, 0, 0.5], ["Zn", "2g", 0, 0.5, 0.8692]], "relaxed_in": "r²SCAN", "starting_structure": "a calculated one from the Alexandria database"}, "ground_state": {"method": "r²SCAN", "program": "dft", "energy_above_hull_meV_per_atom": 48, "magnetic_order": "none"}, "notes_on_the_results": {"notes": ["At Au1, a coarser mesh of k-points changes the gradient by 14%.", "By Löwdin's projections in the DFT code, Au1's d orbitals hold 9.76 electrons, and dxy + dx²−y² − (dxz + dyz)/2 − dz² is 0.00, with z along the axis of Vzz; Au2's d orbitals hold 9.75 electrons, and dxy + dx²−y² − (dxz + dyz)/2 − dz² is +0.01, with z along the axis of Vzz. These counts move charge from anions to cations, so they compare only between sites with like neighbours, and to about 0.03 electron. A positive imbalance makes Vzz more positive, but uneven p orbitals, which aren't counted, often outweigh it.", "The gradient at Au1 and Au2 is less sure than the known error says. Those of linear gold(I) were 11 to 38% too small, and those of square-planar gold(III) up to 1.9 mm/s off, most of all where the measured one is near zero."]}, "run_times": {"this_property": ["r²SCAN single point with electric field gradients (10 atoms, 1,960 k-points): 3.5 min on 4 vCPUs (Intel Xeon).", "r²SCAN single point with electric field gradients on a coarser k-mesh as a check (10 atoms, 968 k-points): 43 s on 4 vCPUs (Intel Xeon).", "r²SCAN single point (10 atoms, 432 k-points): 41 s on 4 vCPUs (AMD EPYC).", "Together these used 19 vCPU-minutes."]}}